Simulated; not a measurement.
{"formula": "TiV2Sn", "space_group": "P4_2/mmc", "property": "relaxed structure and formation energy", "method": {"name": "r²SCAN", "program": "dft", "known_error": "On magnetic metals in our tests, it missed measured formation enthalpies by 0.08 eV per atom and volumes by 2% on average. Its competing phases and elements may have used any of our builds. Put on one zero, their energies agreed within 0.13 meV per atom in nine of ten, but about one magnetic run in fifty ended in another state."}, "notes": ["A learned potential took the relaxation's first steps, and DFT finished it. No distortion of lower symmetry was looked for, except any that an order of spins or orbitals brings, so the crystal may be unstable against one.", "The values with spin–orbit coupling rest on a further run, with no atom moved and the spins started along c. All the others leave it out.", "The hull is built from a list of measured and predicted phases of these elements, in the same method. Most of those were relaxed by a learned potential and then loosely by DFT, which in a few left the potential's cell as it was.", "In our tests the cohesive energies of 22 transition metals missed by 0.4 eV per atom on average, and a compound carries its elements' errors in proportion.", "The states at the Fermi level are averaged over about 0.1 eV.", "The formation energy is relative to ω-Ti (lower in r²SCAN than its usual form), bcc V and grey Sn.", "r²SCAN puts grey tin, the reference for Sn, about 0.1 eV per atom too far below white tin, the metal (against the real difference in Mehl et al., arXiv:2010.07168). So a metal's formation energy can be about 0.1 eV too high for each Sn atom, as our fit to measured intermetallics also finds, with a wide scatter. That changes its energy above the hull only where elemental Sn is a competing phase.", "r²SCAN can give a metal moments that are too large, or that the real one lacks, and can choose the wrong order.", "r²SCAN's large moments on V made several metals' volumes over 5% too large in our tests."], "caution": "Some of these results are doubtful; see the notes after them.", "values": {"formation_energy_eV_per_atom": -0.202, "energy_above_hull_meV_per_atom": 118, "cohesive_energy_eV_per_atom": 4.52, "band_gap_eV": 0.0, "states_at_fermi_level_per_eV_per_atom": 0.66, "unenhanced_sommerfeld_coefficient_mJ_per_K2_per_mol_of_atoms": 1.55, "density_g_per_cm3": 6.65, "volume_Å3_per_atom": 16.76, "magnetic_order": "antiferromagnetic", "kind_of_order_is_decided_in_this_method": true, "net_moment_μB_per_formula_unit": 0.0, "formation_energy_with_spin_orbit_eV_per_atom": -0.202, "band_gap_with_spin_orbit_eV": 0.0, "states_at_fermi_level_with_spin_orbit_per_eV_per_atom": 0.66, "dimensions_of_bonding": 3, "is_polar": false, "nearest_neighbours_Å": {"V–V": 2.49, "Ti–Ti": 2.57, "V–Sn": 2.86}, "neighbours": {"Ti": "2 Ti at 2.57 Å (180° apart), 4 Sn at 2.86 Å and 8 V at 3.12 Å", "V": "6 V (1 at 2.49, 1 at 2.62 and 4 at 3.17 Å), 4 Sn (2 at 2.86 and 2 at 2.87 Å) and 4 Ti at 3.12 Å", "Sn": "8 V (4 at 2.86 and 4 at 2.87 Å) and 4 Ti at 2.86 Å [icosahedron]"}, "lowest_mixture_of_other_formulas": [{"formula": "V3Sn", "space_group": "Pm-3n", "share_of_atoms": 0.5, "formation_energy_eV_per_atom": -0.147, "structure_is_from": "the Materials Project"}, {"formula": "Ti2Sn", "space_group": "P6_3/mmc", "share_of_atoms": 0.375, "formation_energy_eV_per_atom": -0.382, "structure_is_from": "the Materials Project"}, {"formula": "V", "share_of_atoms": 0.125}], "energy_above_that_mixture_meV_per_atom": 15}, "structure": {"cell": {"a": 5.107, "c": 5.141}, "sites": [["Ti", "2e", 0, 0, 0.25], ["V", "4k", 0.2436, 0.5, 0.5], ["Sn", "2c", 0, 0.5, 0]], "relaxed_in": "r²SCAN", "before_relaxation": {"source": "a calculated one from the Open Quantum Materials Database", "space_group": "P4_2/mmc", "cell": {"a": 5.037, "c": 5.041}, "sites": [["Ti", "2e", 0, 0, 0.25], ["V", "4k", 0.251, 0.5, 0.5], ["Sn", "2c", 0, 0.5, 0]]}}, "notes_on_the_results": {"notes": ["The crystal lies 118 meV per atom above another structure of this formula, one from our own calculations in space group Fm-3m. That structure has a formation energy of −0.320 eV per atom and 16.7 Å³ per atom, and is listed with 4 atoms in its primitive cell. On its own mesh of k-points, that structure's gap is 1.1 eV in r²SCAN (a full calculation may find another magnetic order, and a gap that differs by about 1 eV).", "In its magnetic order, a distortion strains the crystal by up to 1.6% and shifts atoms by up to 0.08 Å, which is averaged out in the structure that is given."]}, "run_times": {"relaxation_and_ground_state": ["The learned potential PET-OMat, first guess at the structure, which DFT may not use (8 atoms): 10 s on 4 vCPUs (AMD EPYC).", "r²SCAN single point, 27 runs: from 9 s (8 atoms, 250 k-points, light settings) to 85 s (8 atoms, 250 k-points, spin-polarised, light settings) on 4 vCPUs (Intel Xeon), summing to 17 min.", "r²SCAN single point, 9 runs (spin-polarised): from 10 s (16 atoms, 128 k-points, light settings) to 48 s (8 atoms, 640 k-points) on 16 vCPUs (Intel Xeon), summing to 4.0 min.", "r²SCAN relaxation, 4 runs (spin-polarised): from 15 s (8 atoms, 288 k-points, 7 steps) to 29 s (16 atoms, 144 k-points, 6 steps) on 16 vCPUs, summing to 85 s.", "r²SCAN single point with band energies (8 atoms, 640 k-points, bands at 272 k-points, spin-polarised): 56 s on 16 vCPUs (Intel Xeon).", "r²SCAN single point with density of states (8 atoms, 128 k-points, 1,024-point k-mesh for the density of states, spin-polarised): 36 s on 16 vCPUs (Intel Xeon).", "r²SCAN+SOC single point with density of states (8 atoms, 128 k-points, 1,024-point k-mesh for the density of states): 80 s on 16 vCPUs (Intel Xeon).", "Together these used 3.3 vCPU-hours."]}}